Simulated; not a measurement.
{"formula": "Cs2CaPaS4", "space_group": "P2/m", "property": "effective masses", "method": {"name": "r²SCAN+rVV10 without spin–orbit coupling or phonons, as the bare bands' conductivity masses, averaged over each edge's carriers at 300 K", "program": "The DFT code and BoltzTraP2 26.3.1", "known_error": "We have no test on magnets or on bands as narrow as its holes', whose masses depend strongly on the functional, and whose real carriers often hop as small polarons."}, "notes": ["A carrier's mass is the harmonic mean over directions.", "The distance to the next band is the least at one k-point, among the states within 0.1 eV of the edge.", "The moments are held in their order, which a real crystal may have lost at 300 K. Another order, even of nearly the same energy, can halve or double a heavy mass.", "Values are capped at 50 mₑ. A heavier mass is only rough, and the interpolation's noise can make it far too light.", "In reality an actinide's 5f bands are much changed by spin–orbit coupling and by correlation, which are left out, so the figures for any edge that is made of them are only a rough guide.", "The remaining notes are on the crystal's structure and ground state.", "Few compounds of Pa have been made, so a missing competing phase is likelier than usual.", "A partly filled 5f shell has several states in r²SCAN, and a calculation can end in one that is up to 0.1 eV per atom above the lowest, with another gap and another ranking of the magnetic orders.", "r²SCAN puts the filled 5f levels of protactinium too high and the empty ones too low, so the real gap may be much wider than r²SCAN's.", "With spin–orbit coupling a gap in r²SCAN+rVV10 is usually too narrow, so it needn't be nearer the real one than the gap without.", "r²SCAN+rVV10 can choose the wrong magnetic order, or give one to a crystal that really has none."], "caution": "Some of these results are doubtful; see the notes after them.", "structure": {"cell": {"a": 7.148, "b": 4.183, "c": 8.362, "beta": 106.76}, "sites": [["Cs", "1a", 0, 0, 0], ["Cs", "1e", 0.5, 0.5, 0], ["Ca", "1f", 0, 0.5, 0.5], ["Pa", "1g", 0.5, 0, 0.5], ["S", "2m", 0.2426, 0, 0.6834], ["S", "2n", 0.2818, 0.5, 0.3153]], "relaxed_in": "r²SCAN+rVV10", "starting_structure": "a calculated one from the Alexandria database"}, "values": {"electron_mass_mₑ": 0.74, "electron_masses_by_direction_mₑ": {"at 3° from [101]": 0.55, "along b": 0.59, "at 6° from [10−1]": 1.8}, "electron_density_of_states_mass_mₑ": 0.79, "effective_density_of_conduction_states_at_300_K_per_cm3": 1.8e+19, "distance_to_the_next_conduction_band_of_its_spin_eV": 0.38, "hole_mass_mₑ": "over 50", "hole_masses_by_direction_mₑ": {"along c": "over 50", "along b": "over 50", "normal to the bc plane": "over 50"}, "hole_density_of_states_mass_mₑ": 24, "effective_density_of_valence_states_at_300_K_per_cm3": 3e+21, "distance_to_the_next_valence_band_of_its_spin_eV": 1.93}, "ground_state": {"method": "r²SCAN+rVV10", "program": "dft", "energy_above_hull_meV_per_atom": 0, "magnetic_order": "antiferromagnetic"}, "notes_on_the_results": {"notes": ["Holes: 140 mₑ along c, 160 along b and 1300 normal to the bc plane, with a harmonic mean of 210. Their density-of-states mass, with all bands and valleys, is 24.5 mₑ. At the edge's own wavevector, the next band of its spin lies 2.21 eV lower. Among the states within 0.1 eV of the edge, that vertical distance falls to about 1.93 eV.", "The gap of these bands, 0.51 eV, is well under HSE06's, 1.84, so their edges may be other states than the real ones, or have other shapes.", "The magnetic cell is twice as large as the crystal's primitive cell. That folds the bands, so the next band can be the same one, brought from another wavevector.", "The remaining notes are on the crystal's structure and ground state.", "The ground state's moments on protactinium are the spins alone, without the orbital moments that spin–orbit coupling brings. The real moments on protactinium, and their order, may be quite different, or they may vanish."]}, "run_times": {"this_property": ["r²SCAN+rVV10 single point with band energies, 6 runs (16 atoms, 84 k-points, spin-polarised): from 56 s (bands at 1 k-point) to 2.4 min (bands at 174 k-points) on 16 vCPUs, summing to 9.1 min.", "BoltzTraP2, band interpolation and Boltzmann transport (16 atoms, 10 bands, 351 irreducible k-points): 4 s on 4 vCPUs (Intel Xeon).", "Together these used 2.4 vCPU-hours."]}}